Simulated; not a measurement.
{"formula": "CrPd6Sb", "space_group": "P4/mmm", "property": "altermagnetism and spin splitting", "method": {"name": "r²SCAN", "program": "dft", "known_error": "Its classing of a given order agreed with a second analysis for all 137 antiferromagnets in our tests, so it is as sure as the calculated order and structure."}, "notes": ["In the calculated order, spins are opposed in all of the Cr–Cr pairs at 3.98 Å and in none at 5.63 Å. The real crystal's pattern can be another.", "The values leave out spin–orbit coupling.", "The remaining notes are on the crystal's structure and ground state.", "r²SCAN puts the magnetic metals Cr, Fe and Co too low in energy beside many of their compounds, so one that has been made can seem unstable, most of all where that element is among its competing phases.", "r²SCAN can give a metal moments that are too large, or that the real one lacks, and can choose the wrong order."], "structure": {"cell": {"a": 3.981, "c": 7.816}, "sites": [["Cr", "1a", 0, 0, 0], ["Pd", "1c", 0.5, 0.5, 0], ["Pd", "1d", 0.5, 0.5, 0.5], ["Pd", "4i", 0, 0.5, 0.2458], ["Sb", "1b", 0, 0, 0.5]], "relaxed_in": "r²SCAN", "starting_structure": "a calculated one from the Alexandria database"}, "values": {"is_altermagnet": false, "largest_spin_moment_within_a_sphere_μB": 3.47}, "ground_state": {"method": "r²SCAN", "program": "dft", "energy_above_hull_meV_per_atom": 27, "magnetic_order": "antiferromagnetic"}, "notes_on_the_results": {"notes": ["It isn't an altermagnet, since a translation takes one spin's atoms to the other's, which makes the two spins' bands the same at every k-point. None of the orders that were searched is one."]}}